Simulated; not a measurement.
{"formula": "Sb2S3", "space_group": "Pnma", "property": "a dopant's or impurity's charge states, levels and formation energy", "of": {"defect": "V on Sb's site", "site": ["Sb", "4c", 0.3524, 0.25, 0.9652]}, "series": ["Guests on Sb's site in Sb2S3 (Pnma)", "V on Sb's site in different crystals"], "results": {"r²SCAN+rVV10": {"method": {"name": "r²SCAN+rVV10 supercell at one k-point, searched from several starting structures in PBEsol, corrected for its size, and set against HSE06's band edges, with the energies of the states that are stable or nearly so from a larger supercell of 120 atoms at four k-points", "program": "VASP 6.6.1 for the supercells and the alignment of the band edges, and our DFT code for the host's permittivities, gap in HSE06 and competing phases, with our own scripts for the search, the relaxations and the size correction", "known_error": "As it's run here, against 45 measured levels of 3d metals on a site (19 in Si or Ge), this method was 0.21 eV off on average, or 17% of the gap (101% at worst), and mostly too high, where guessing mid-gap is 24% off. Any that it didn't find in the gap (8) count as at its edge. That missed our pass mark, since it often mistook the change from one guest to another. As it's run here, 30 levels of 3d metals were 0.19 eV from measured ones on average, or 22% of their mean depth, and mostly too high. Any that it didn't find in the gap (1) count as at its edge. The tests of the method as it's run here weren't blind: the calculation, and our rules for which values count, were refined after results on those cases had been seen, though nothing was fitted to them. With earlier builds and no larger supercell, a blind test passed our mark on 28 levels of Ti to Cu, nearly all in tetrahedral semiconductors, whose depths were 0.18 eV from measured ones on average (21% of the mean depth), though both in gaps of over 3.5 eV were 0.8 eV too high. Formation energies were checked only for 8 interstitial 3d metals in Si, and were 0.43 eV (16%) from measured ones on average, and mostly too low.", "formation_energies": "They are VASP's, all lowered by 0.06 eV, which is our DFT code's difference from it on single points at a charge of 0, each with its own elements. That is because VASP's PAW files here are lighter."}, "values": {"host_band_gap_in_HSE06_eV": 1.83, "stable_charges": [2, 1, 0, -1, -3, -4], "further_charges_may_be_stable": true, "transition_levels": [{"charges": "+2/+1", "above_valence_band_eV": 0.48, "below_conduction_band_eV": 1.35}, {"charges": "+1/0", "above_valence_band_eV": 0.75, "below_conduction_band_eV": 1.07}, {"charges": "0/-1", "above_valence_band_eV": 1.09, "below_conduction_band_eV": 0.74}, {"charges": "-1/-3", "above_valence_band_eV": 1.52, "below_conduction_band_eV": 0.3}, {"charges": "-3/-4", "above_valence_band_eV": 1.79, "below_conduction_band_eV": 0.04}], "formation_energy_with_fermi_level_at_valence_band_top_eV": {"+2": -0.27, "+1": 0.2, "0": 0.96, "-1": 2.04, "-2": 3.7, "-3": 5.09, "-4": 6.88}, "formation_energy_with_fermi_level_in_mid_gap_eV": 0.96, "growth_for_these_energies": {"favours_the_defect": "most", "chemical_potentials_from_elements_at_0_K_eV": {"V": -2.41, "Sb": 0.0}, "in_equilibrium_with": ["solid VSbS₃ (structure by analogy)"]}, "unpaired_electrons": {"+2": 0, "+1": 1, "0": 2, "-1": 3, "-3": 3, "-4": 2}, "capture_of_a_carrier": {"check_of_the_relaxation_energy": {"method": "r²SCAN+rVV10 in VASP, on its own structures, corrected for each cell's size", "in_the_first_supercell_at_one_k_point_eV": 0.54, "in_120_atoms_with_four_k_points_eV": 0.5}, "charge_before": 1, "captures": "electron", "zero_phonon_line_eV": 1.07, "relaxation_energy_eV": 0.54, "mean_phonon_energy_meV": 30, "huang_rhys_factor": 17.8, "classical_barrier_to_nonradiative_capture_eV": 0.13, "emission_peak_if_radiative_eV": 0.54, "emission_width_at_300_K_eV": 0.41}}, "bader_charges": {"method": "Bader's partition of r²SCAN+rVV10's density in our DFT code, on VASP's structures and spins, in units of e. They are usually much smaller than formal charges.", "by_the_cell's_charge": {"+2": {"guest": 1.63, "atom_that_it_replaces": 1.29, "nearest_neighbours": [{"element": "S", "count": 5, "mean_charge": -0.78, "in_the_perfect_crystal": -0.86}]}, "+1": {"guest": 1.57, "atom_that_it_replaces": 1.29, "nearest_neighbours": [{"element": "S", "count": 5, "mean_charge": -0.83, "in_the_perfect_crystal": -0.86}]}, "0": {"guest": 1.51, "atom_that_it_replaces": 1.29, "nearest_neighbours": [{"element": "S", "count": 5, "mean_charge": -0.9, "in_the_perfect_crystal": -0.86}]}, "−1": {"guest": 1.31, "atom_that_it_replaces": 1.29, "nearest_neighbours": [{"element": "S", "count": 5, "mean_charge": -0.93, "in_the_perfect_crystal": -0.86}]}, "−3": {"guest": 1.32, "atom_that_it_replaces": 1.29, "nearest_neighbours": [{"element": "S", "count": 6, "mean_charge": -0.95, "in_the_perfect_crystal": -0.86}]}, "−4": {"guest": 1.5, "atom_that_it_replaces": 1.29, "nearest_neighbours": [{"element": "S", "count": 6, "mean_charge": -0.94, "in_the_perfect_crystal": -0.86}]}}}, "second_code": {"method": "Our DFT code repeated the stable states in r²SCAN+rVV10 as single points on VASP's structures and spins, with its own PAW files and its own energies of the elements. It then searched each for a lower electronic state, with the spin free and the atoms held. The structures, the band edges, any change in a larger supercell and any hydrogen-like estimate are taken from the first calculation, so those aren't checked.", "levels_above_valence_band": {"(+2/+1)": {"VASP_eV": 0.48, "dft_eV": 0.46, "difference_as_percent_of_the_gap": -0.8}, "(+1/0)": {"VASP_eV": 0.75, "dft_eV": 0.76, "difference_as_percent_of_the_gap": 0.6}, "(0/−1)": {"VASP_eV": 1.09, "dft_eV": 1.1, "difference_as_percent_of_the_gap": 0.5}, "(−1/−3)": {"VASP_eV": 1.52, "dft_eV": 1.53, "difference_as_percent_of_the_gap": 0.5}, "(−3/−4)": {"VASP_eV": 1.79, "dft_eV": 1.8, "difference_as_percent_of_the_gap": 0.4}}, "formation_energy_from_the_elements_in_mid_gap": {"VASP_eV": -1.39, "dft_eV": -1.46, "difference_as_percent": -4.5}, "search_by_charge": {"+2": "It found no state more than 0.05 eV lower.", "+1": "It found no state more than 0.05 eV lower.", "0": "It found no state more than 0.05 eV lower.", "−1": "It found no state more than 0.05 eV lower.", "−3": "It found no state more than 0.05 eV lower.", "−4": "It found no state more than 0.05 eV lower."}}, "g0w0": {"method": "Our DFT code ran G₀W₀ from r²SCAN, without spin–orbit coupling, on the host's own cell, with a k-mesh of 4×2×2, and on the defect's closed shells, with the supercell's 60 sites and one k-point. A closed shell's quasiparticle gives the level with the atoms held, and our own code corrects that for the cell's size, taking its charge as a point. VASP's energy of the relaxation that follows is added where an electron leaves, and subtracted where one arrives. A level that takes several electrons at once is the mean of its steps. These levels weren't converged in the cell's size or checked against measurements, and a d or f level can depend strongly on the functional from which G₀W₀ starts.", "host's_gap_eV": 1.91, "levels": {"(+2/+1)": {"r²SCAN+rVV10's_level_as_percent_of_HSE06's_gap": 26, "G₀W₀'s_level_above_its_valence_band_eV": 0.66, "as_percent_of_its_gap": 35, "steps": [{"from_charge": 2, "to_charge": 1, "G₀W₀'s_level_with_the_atoms_held_eV": 0.97, "r²SCAN+rVV10's_relaxation_energy_eV": 0.3, "change_in_a_larger_supercell_eV": -0.01}]}}}}, "HSE06": {"method": {"name": "HSE06 supercell at one k-point, with the atoms relaxed from where r²SCAN+rVV10 left them after a search in PBEsol, and corrected for its size, with r²SCAN+rVV10's changes of energy in a larger supercell of 120 atoms at four k-points", "program": "Our DFT code, after the semilocal runs in VASP 6.6.1, with our own scripts for the search, the relaxations and the size correction", "known_error": "As it's run here, against 45 measured levels of 3d metals on a site (19 in Si or Ge), this method was 0.18 eV off on average, or 16% of the gap (101% at worst), where guessing mid-gap is 24% off. Any that it didn't find in the gap (7) count as at its edge. That missed our pass mark, since it often mistook the change from one guest to another. As it's run here, 30 levels of 3d metals were 0.18 eV from measured ones on average, or 21% of their mean depth. Any that it didn't find in the gap (5) count as at its edge. The tests of the method as it's run here weren't blind: the calculation, and our rules for which values count, were refined after results on those cases had been seen, though nothing was fitted to them."}, "values": {"host_band_gap_eV": 1.84, "stable_charges": [2, 1, 0, -1, -3], "transition_levels": [{"charges": "+2/+1", "above_valence_band_eV": 0.02, "below_conduction_band_eV": 1.81}, {"charges": "+1/0", "above_valence_band_eV": 0.45, "below_conduction_band_eV": 1.39}, {"charges": "0/-1", "above_valence_band_eV": 0.93, "below_conduction_band_eV": 0.91}, {"charges": "-1/-3", "above_valence_band_eV": 1.59, "below_conduction_band_eV": 0.25}], "capture_of_a_carrier": {"check_of_the_relaxation_energy": {"method": "r²SCAN+rVV10 in VASP, on its own structures, corrected for each cell's size", "in_the_first_supercell_at_one_k_point_eV": 0.34, "in_120_atoms_with_four_k_points_eV": 0.29}, "charge_before": -1, "captures": "hole", "zero_phonon_line_eV": 0.93, "relaxation_energy_eV": 0.4, "mean_phonon_energy_meV": 31, "huang_rhys_factor": 13.0, "classical_barrier_to_nonradiative_capture_eV": 0.17, "emission_peak_if_radiative_eV": 0.52, "emission_width_at_300_K_eV": 0.36}, "further_charges_may_be_stable": true}}, "DD-RSH-CAM": {"method": {"name": "DD-RSH-CAM supercell at one k-point, with the atoms relaxed from where r²SCAN+rVV10 left them after a search in PBEsol, and corrected for its size, with r²SCAN+rVV10's changes of energy in a larger supercell of 120 atoms at four k-points", "program": "Our DFT code, after the semilocal runs in VASP 6.6.1, with our own scripts for the search, the relaxations and the size correction", "known_error": "As it's run here, against 42 measured levels of 3d metals on a site (19 in Si or Ge), this method was 0.23 eV off on average, or 19% of the gap (89% at worst), where guessing mid-gap is 24% off. Any that it didn't find in the gap (7) count as at its edge. That missed our pass mark, since it often mistook the change from one guest to another. It gave no value for 3 more. As it's run here, 27 levels of 3d metals were 0.44 eV from measured ones on average, or 51% of their mean depth. We count that as a miss. Any that it didn't find in the gap (7) count as at its edge. It gave no value for 3 more, which may be the harder ones. The tests of the method as it's run here weren't blind: the calculation, and our rules for which values count, were refined after results on those cases had been seen, though nothing was fitted to them."}, "values": {"host_band_gap_eV": 1.81, "stable_charges": [0, -1, -3], "transition_levels": [{"charges": "0/-1", "above_valence_band_eV": 0.73, "below_conduction_band_eV": 1.08}, {"charges": "-1/-3", "above_valence_band_eV": 1.59, "below_conduction_band_eV": 0.23}], "capture_of_a_carrier": {"check_of_the_relaxation_energy": {"method": "r²SCAN+rVV10 in VASP, on its own structures, corrected for each cell's size", "in_the_first_supercell_at_one_k_point_eV": 0.33, "in_120_atoms_with_four_k_points_eV": 0.28}, "charge_before": 0, "captures": "electron", "zero_phonon_line_eV": 1.08, "relaxation_energy_eV": 0.44, "mean_phonon_energy_meV": 30, "huang_rhys_factor": 14.9, "classical_barrier_to_nonradiative_capture_eV": 0.23, "emission_peak_if_radiative_eV": 0.64, "emission_width_at_300_K_eV": 0.38}, "further_charges_may_be_stable": true}}}, "agreement": "The functionals r²SCAN+rVV10, HSE06 and DD-RSH-CAM agree that this defect can turn negative (an acceptor level), but not on whether it can also turn positive (a donor level): in r²SCAN+rVV10 it is stable at a charge of +2, +1, 0, −1, −3 and −4; in HSE06 at +2, +1, 0, −1 and −3; in DD-RSH-CAM at 0, −1 and −3. A level counts here however deep it is, and needn't dope the crystal. Further charges may be stable in each. Of the levels that can be compared, (+2/+1) differs most: r²SCAN+rVV10 and HSE06 put it 26% and 1% of the way up their gaps, and differ by 25% of the gap. These results aren't independent: the hybrids start from r²SCAN+rVV10's structures and spins, or from each other's, and try no other charge, and r²SCAN+rVV10 takes HSE06's band edges.", "formation_energy_from_the_elements_in_mid_gap": {"about": "The guest comes from its element at 0 K, and any atom that it replaces returns to its own, so no compound limits their chemical potentials. The Fermi level is in the middle of HSE06's gap, and each method has its own lowest charge there. The elements have r²SCAN's structures and magnetic orders in each method, but for weak moments and moves worth under 0.05 eV, and any change that r²SCAN found in a larger supercell is added in each. Unless it's noted otherwise, the r²SCAN and rev-vdW-DF2 values are VASP's, shifted by our DFT code's difference from it on single points in r²SCAN. The HSE06 value comes from the same code and supercells as its levels, with no dispersion forces. The rev-vdW-DF2 value comes from single points in VASP on r²SCAN's structures and spins, at each charge within 0.5 eV of the lowest in r²SCAN. HSE06's and rev-vdW-DF2's formation energies haven't been checked against measurements. The charge in mid-gap is 0 in r²SCAN+rVV10, 0 in HSE06, +1 in rev-vdW-DF2. HSE06's value rests on elemental V, and a hybrid is poorly suited to a metal with partly filled d bands.", "r²SCAN+rVV10": {"program": "VASP, shifted towards our DFT code", "charge": 0, "energy_eV": -1.46}, "HSE06": {"program": "our DFT code", "charge": 0, "energy_eV": -2.26, "by_charge_with_fermi_level_at_valence_band_top_eV": {"+2": -2.73, "+1": -2.71, "0": -2.26, "−1": -1.33, "−3": 1.85}}, "rev-vdW-DF2": {"program": "VASP, shifted towards our DFT code", "charge": 1, "energy_eV": -0.79}, "agreement": {"on_the_sign": "they agree", "spread_eV": 1.47, "spread_as_percent_of_the_mean_size": 98}}, "explaining_quantities": {"about": "These are for the first supercell, and the charges that came out stable, except those whose energy is only an estimate. Each functional relaxes from the last one's structure, and stops once it's predicted to gain under 8 meV more (16 in r²SCAN, after its first step), so distances may be a few hundredths of an Å off its own minimum, or still the last one's. One k-point can split bonds that should be equal, by as much as 6% for a soft centre in a narrow gap, and so a splitting of that size doesn't show a real distortion. A guest's move off its site may be false too. Orbitals are Kohn–Sham ones at the supercell's one k-point, which misses the band edges, and count from that functional's own valence-band top with no correction for the cell's charge, so they aren't transition levels. The nearest atoms needn't all be bonded.", "host_band_edges_on_r²SCAN+rVV10's_structure_with_the_mean_potentials_aligned": {"r²SCAN+rVV10": {"valence_band_top_eV": 0.0, "conduction_band_bottom_eV": 1.45}, "HSE06": {"valence_band_top_eV": -0.23, "conduction_band_bottom_eV": 1.6}}, "host_static_permittivity_in_r²SCAN_principal_values": [11.1, 76.5, 126.2], "r²SCAN+rVV10": {"moments_and_shares": "within VASP's atomic spheres", "nearest_atoms_of_the_replaced_atom_Å": {"S": [2.47, 2.68, 2.68, 2.84, 2.84]}, "by_charge": {"+2": {"nearest_atoms_Å": {"S": [2.1, 2.32, 2.32, 2.42, 2.43]}, "guest_off_its_site_Å": 0.72, "largest_move_of_a_host_atom_Å": 0.43, "the_cell's_moment_μB": 0, "highest_filled_orbital": {"eV": -0.06, "percent_on_the_guest": 0}, "lowest_empty_orbital": {"eV": 0.66, "percent_on_the_guest": 73}}, "+1": {"nearest_atoms_Å": {"S": [2.12, 2.4, 2.4, 2.46, 2.46]}, "guest_off_its_site_Å": 0.73, "largest_move_of_a_host_atom_Å": 0.4, "the_cell's_moment_μB": 1, "moment_on_the_guest_μB": 1.21, "highest_filled_orbital": {"eV": 0.12, "percent_on_the_guest": 56}, "lowest_empty_orbital": {"eV": 0.82, "percent_on_the_guest": 72}}, "0": {"nearest_atoms_Å": {"S": [2.34, 2.44, 2.45, 2.46, 2.46]}, "guest_off_its_site_Å": 0.35, "largest_move_of_a_host_atom_Å": 0.33, "the_cell's_moment_μB": 2, "moment_on_the_guest_μB": 1.89, "highest_filled_orbital": {"eV": 0.23, "percent_on_the_guest": 60}, "lowest_empty_orbital": {"eV": 0.93, "percent_on_the_guest": 79}}, "-1": {"nearest_atoms_Å": {"S": [2.43, 2.54, 2.55, 2.55, 2.55]}, "guest_off_its_site_Å": 0.22, "largest_move_of_a_host_atom_Å": 0.24, "the_cell's_moment_μB": 3, "moment_on_the_guest_μB": 2.52, "highest_filled_orbital": {"eV": 0.92, "percent_on_the_guest": 82}, "lowest_empty_orbital": {"eV": 1.78, "percent_on_the_guest": 0}}, "-3": {"nearest_atoms_Å": {"S": [2.47, 2.48, 2.54, 2.56, 2.57, 2.58]}, "guest_off_its_site_Å": 0.26, "largest_move_of_a_host_atom_Å": 1.19, "the_cell's_moment_μB": 3, "moment_on_the_guest_μB": 2.44, "highest_filled_orbital": {"eV": 1.07, "percent_on_the_guest": 80}, "lowest_empty_orbital": {"eV": 1.71, "percent_on_the_guest": 0}}, "-4": {"nearest_atoms_Å": {"S": [2.37, 2.42, 2.45, 2.48, 2.5, 2.58]}, "guest_off_its_site_Å": 0.4, "largest_move_of_a_host_atom_Å": 1.41, "the_cell's_moment_μB": 2, "moment_on_the_guest_μB": 1.88, "highest_filled_orbital": {"eV": 0.63, "percent_on_the_guest": 3}, "lowest_empty_orbital": {"eV": 1.12, "percent_on_the_guest": 77}}}}, "HSE06": {"moments_and_shares": "Hirshfeld's and Voronoi's, in our DFT code", "nearest_atoms_of_the_replaced_atom_Å": {"S": [2.44, 2.67, 2.67, 2.82, 2.83]}, "by_charge": {"+2": {"nearest_atoms_Å": {"S": [2.05, 2.3, 2.3, 2.4, 2.41]}, "guest_off_its_site_Å": 0.75, "largest_move_of_a_host_atom_Å": 0.45, "the_cell's_moment_μB": 0, "highest_filled_orbital": {"eV": -0.1, "percent_on_the_guest": 0}, "lowest_empty_orbital": {"eV": 1.14, "percent_on_the_guest": 56}}, "+1": {"nearest_atoms_Å": {"S": [2.08, 2.4, 2.4, 2.45, 2.45]}, "guest_off_its_site_Å": 0.74, "largest_move_of_a_host_atom_Å": 0.41, "the_cell's_moment_μB": 1, "moment_on_the_guest_μB": 1.21, "highest_filled_orbital": {"eV": -0.17, "percent_on_the_guest": 1}, "lowest_empty_orbital": {"eV": 1.42, "percent_on_the_guest": 55}}, "0": {"nearest_atoms_Å": {"S": [2.35, 2.44, 2.45, 2.46, 2.46]}, "guest_off_its_site_Å": 0.34, "largest_move_of_a_host_atom_Å": 0.32, "the_cell's_moment_μB": 2, "moment_on_the_guest_μB": 1.94, "highest_filled_orbital": {"eV": -0.13, "percent_on_the_guest": 8}, "lowest_empty_orbital": {"eV": 1.65, "percent_on_the_guest": 63}}, "-1": {"nearest_atoms_Å": {"S": [2.42, 2.54, 2.55, 2.55, 2.55]}, "guest_off_its_site_Å": 0.25, "largest_move_of_a_host_atom_Å": 0.23, "the_cell's_moment_μB": 3, "moment_on_the_guest_μB": 2.68, "highest_filled_orbital": {"eV": 0.39, "percent_on_the_guest": 51}, "lowest_empty_orbital": {"eV": 2.2, "percent_on_the_guest": 0}}, "-3": {"nearest_atoms_Å": {"S": [2.47, 2.48, 2.55, 2.55, 2.57, 2.6]}, "guest_off_its_site_Å": 0.25, "largest_move_of_a_host_atom_Å": 1.22, "the_cell's_moment_μB": 3, "moment_on_the_guest_μB": 2.62, "highest_filled_orbital": {"eV": 0.64, "percent_on_the_guest": 24}, "lowest_empty_orbital": {"eV": 2.14, "percent_on_the_guest": 0}}}}, "DD-RSH-CAM": {"moments_and_shares": "Hirshfeld's and Voronoi's, in our DFT code", "nearest_atoms_of_the_replaced_atom_Å": {"S": [2.44, 2.67, 2.67, 2.82, 2.83]}, "by_charge": {"0": {"nearest_atoms_Å": {"S": [2.34, 2.45, 2.46, 2.49, 2.49]}, "guest_off_its_site_Å": 0.38, "largest_move_of_a_host_atom_Å": 0.31, "the_cell's_moment_μB": 2, "moment_on_the_guest_μB": 1.95, "highest_filled_orbital": {"eV": -0.19, "percent_on_the_guest": 2}, "lowest_empty_orbital": {"eV": 1.95, "percent_on_the_guest": 52}}, "-1": {"nearest_atoms_Å": {"S": [2.46, 2.57, 2.57, 2.57, 2.58]}, "guest_off_its_site_Å": 0.25, "largest_move_of_a_host_atom_Å": 0.25, "the_cell's_moment_μB": 3, "moment_on_the_guest_μB": 2.75, "highest_filled_orbital": {"eV": 0.0, "percent_on_the_guest": 16}, "lowest_empty_orbital": {"eV": 2.18, "percent_on_the_guest": 0}}, "-3": {"nearest_atoms_Å": {"S": [2.5, 2.5, 2.58, 2.58, 2.6, 2.62]}, "guest_off_its_site_Å": 0.25, "largest_move_of_a_host_atom_Å": 1.2, "the_cell's_moment_μB": 3, "moment_on_the_guest_μB": 2.7, "highest_filled_orbital": {"eV": 0.53, "percent_on_the_guest": 3}, "lowest_empty_orbital": {"eV": 2.12, "percent_on_the_guest": 0}}}}}, "structure": {"host": {"relaxed_in": "r²SCAN+rVV10", "relaxed_by": "our DFT code", "cell": {"a": 11.467, "b": 3.841, "c": 11.223}, "sites": [["Sb", "4c", 0.029, 0.25, 0.1735], ["Sb", "4c", 0.3524, 0.25, 0.9652], ["S", "4c", 0.0497, 0.25, 0.6223], ["S", "4c", 0.2047, 0.25, 0.3092], ["S", "4c", 0.3759, 0.25, 0.561]], "starting_structure": "a calculated one from the Materials Project"}, "defect_in_r²SCAN+rVV10": {"supercell_vectors_Å": [[0.0, 0.0, -11.223], [0.0, -11.467, 0.0], [-11.522, 0.0, 0.0]], "the_16_nearest_atoms_from_the_guest_by_charge_Å": {"+2": [["S", -0.01, 1.86, -0.96], ["S", -1.63, -1.07, -1.25], ["S", 1.62, -1.07, -1.27], ["S", -1.64, 0.39, 1.74], ["S", 1.65, 0.39, 1.73], ["Sb", -1.94, 2.82, 1.15], ["Sb", 1.96, 2.82, 1.12], ["Sb", 1.89, 0.77, -3.1], ["Sb", -1.91, 0.77, -3.12], ["Sb", -3.79, -0.62, 0.3], ["Sb", 3.79, -0.62, 0.3], ["S", 1.91, -3.22, 1.35], ["S", -1.95, -3.24, 1.35], ["S", 3.86, 1.67, -0.69], ["S", -3.86, 1.66, -0.69], ["S", -0.01, -0.41, -4.3]], "+1": [["S", 0.0, 1.87, -0.99], ["S", 1.67, -1.12, -1.3], ["S", -1.68, -1.13, -1.29], ["S", -1.67, 0.4, 1.76], ["S", 1.68, 0.4, 1.75], ["Sb", -1.95, 2.8, 1.12], ["Sb", 1.96, 2.81, 1.1], ["Sb", 1.91, 0.73, -3.1], ["Sb", -1.93, 0.73, -3.1], ["Sb", 3.74, -0.65, 0.28], ["Sb", -3.74, -0.66, 0.27], ["S", 1.9, -3.22, 1.34], ["S", -1.95, -3.24, 1.34], ["S", -3.88, 1.63, -0.7], ["S", 3.87, 1.64, -0.7], ["S", -0.01, -0.4, -4.31]], "0": [["S", -0.02, 2.1, -1.02], ["S", 1.68, -0.9, -1.53], ["S", 1.71, 0.72, 1.6], ["S", -1.73, -0.89, -1.51], ["S", -1.73, 0.71, 1.6], ["S", 1.84, -2.92, 1.14], ["Sb", 1.85, 3.06, 0.7], ["Sb", -1.89, 3.06, 0.71], ["S", -1.97, -2.94, 1.14], ["Sb", 3.75, -0.34, 0.07], ["Sb", -3.77, -0.34, 0.08], ["Sb", 1.85, 1.03, -3.17], ["Sb", -1.92, 1.03, -3.17], ["S", 3.82, 1.91, -0.95], ["S", -3.87, 1.91, -0.94], ["S", -0.04, -2.04, 3.93]], "-1": [["S", 0.0, 2.2, -1.04], ["S", 1.78, -0.85, -1.6], ["S", -1.8, -0.85, -1.59], ["S", -1.79, 0.86, 1.6], ["S", 1.79, 0.87, 1.59], ["S", 1.85, -2.81, 1.1], ["S", -1.96, -2.83, 1.1], ["Sb", 1.86, 3.17, 0.62], ["Sb", -1.87, 3.16, 0.64], ["Sb", 3.73, -0.25, 0.02], ["Sb", -3.74, -0.25, 0.02], ["Sb", 1.89, 1.08, -3.21], ["Sb", -1.93, 1.08, -3.21], ["S", -0.03, -1.93, 3.89], ["Sb", 0.01, 1.87, 4.04], ["S", 3.85, 2.01, -0.99]], "-3": [["S", -0.08, 2.26, -1.0], ["S", 0.93, -2.22, 0.59], ["S", -1.85, -0.79, -1.55], ["S", 1.78, -0.67, -1.71], ["S", 1.73, 0.94, 1.65], ["S", -1.82, 0.85, 1.62], ["Sb", 3.62, -0.22, 0.02], ["Sb", -3.75, -0.26, 0.12], ["Sb", -1.92, 3.17, 0.66], ["Sb", 1.82, 3.23, 0.71], ["S", -2.44, -2.76, 1.16], ["Sb", -2.01, 1.2, -3.1], ["Sb", 1.85, 1.31, -3.22], ["S", 3.8, 2.09, -0.92], ["S", -0.09, 0.19, -4.44], ["Sb", 0.36, -3.79, 2.32]], "-4": [["S", 0.74, -2.15, 0.67], ["S", -0.13, 2.21, -0.97], ["S", 1.7, 0.88, 1.53], ["S", -1.85, -0.74, -1.49], ["S", 1.78, -0.69, -1.63], ["S", -1.76, 0.75, 1.73], ["Sb", -1.88, 3.11, 0.93], ["Sb", -3.74, -0.22, 0.21], ["Sb", 1.85, 1.36, -2.98], ["Sb", 3.77, -0.2, 0.11], ["Sb", 1.88, 3.25, 0.86], ["Sb", -1.98, 1.35, -3.08], ["S", -2.46, -2.74, 1.41], ["S", -0.05, 0.26, -4.32], ["Sb", 0.32, -3.64, 2.54], ["S", 3.86, 2.08, -0.87]]}}}, "notes": {"on all the methods": ["Charges from +2 to −4 were calculated, in a supercell of 60 atoms whose images lie 11.2 Å apart. There, at one mean-value k-point, away from Γ, VASP relaxed 174 defect structures with PBEsol, and then, with r²SCAN+rVV10, the best at each charge that the defect held. A relaxation stops, often at its first step in the second functional, once it is predicted to gain under 4 meV more in the first or 8 meV in the second (16 after its first step), and that gain is counted. One that runs out of steps may have up to 50 meV left. The size correction (after Kumagai and Oba) uses a static permittivity of 11 to 126 by axis. Of the structures in PBEsol, 68 began from random distortions on the reported site, at charges of +2, +1, 0, −1, −2, −3 and −4, and eight of these came to no usable end. Where PBEsol left other forms near the best there, the lowest few were relaxed in r²SCAN+rVV10 too. Last, twelve in PBEsol began from the best structure of a nearby charge. That stage found no clearly lower state that is counted. Since the first supercell's size can decide between close structures, three more of them, at charges of −2, −3 and −4, were relaxed in r²SCAN+rVV10 in a larger one too. No clearly lower state came of that. Each of two sites of Sb had its own search through the charges. The numbers here are for the site Sb2, on which the defect costs least in r²SCAN+rVV10, to within 0.05 eV, at a charge of 0.", "The levels on the other site are only for information, and are from r²SCAN+rVV10's energies in the first supercell, counted from HSE06's valence-band top. On Sb1 it costs 0.33 eV more in mid-gap, and has (+2/+1) at 0.56 eV; (+1/0) at 0.80 eV; (0/−1) at 1.03 eV; (−1/−3) at 1.49 eV.", "Only the nearest neighbours are listed, so longer bonds may be left out.", "An element's sites are numbered in the order in which the structure lists them.", "Every value leaves out spin–orbit coupling, which in r²SCAN+rVV10 narrows the host's gap by 0.06 eV (4%).", "The host was relaxed with its symmetry kept. On a coarser k-mesh that both codes took, VASP's gap with the supercell's PAW files differs from our DFT code's in HSE06 by −0.042 eV (−2.3%), and in DD-RSH-CAM by −0.082 eV (−4.5%). The conduction-band bottom is set by our DFT code's gap, so depths below it from VASP's cells would change by as much against VASP's own.", "DD-RSH-CAM's share of exact exchange comes from the electronic permittivity in r²SCAN, and wasn't made self-consistent. Fitted to the screening in the random-phase approximation on r²SCAN's bands, its inverse range is 1.24 Å⁻¹.", "The search can still miss a lower structure. In 91 settled defects of a random sample, twelve further random starting structures at each charge that they held lowered the least energy at some Fermi level by over 0.1 eV in 11, in r²SCAN's first supercell. The median of those falls was 0.4 eV (17% of the gap), and the largest 1.9 eV. Counting unstable charges too, 27 of 424 states fell by over 0.1 eV. This record's values include no such further random structures.", "To scale any error here, 0.1 eV is 5.5% of this crystal's gap in HSE06. The tests and other runs of ours that the methods' notes cite mostly used earlier builds of the programs."], "on r²SCAN+rVV10": ["Aligned by the mean electrostatic potential, HSE06's valence-band top lies 0.23 eV below r²SCAN+rVV10's, and its conduction-band bottom 0.15 eV above r²SCAN+rVV10's, whose gap is 1.45 eV with the supercell's settings. Unless it is said below, a deep level stays put while those edges move, so its depth changes by that edge's shift.", "With r²SCAN+rVV10, VASP also relaxed the states that are stable or nearly so in a larger supercell, of 120 atoms whose images lie 16.0 Å apart, and corrected them likewise. That changed their energies by −0.06 eV at +2, −0.07 eV at +1, −0.01 eV at 0, −0.01 eV at −1, +0.15 eV at −2, +0.34 eV at −3 and +0.43 eV at −4. In that cell they and the perfect crystal were last relaxed with four k-points in place of one, which by itself changed their energies by up to 0.02 eV. The results include those changes, while the structures and the relaxation that follows a capture are the first cell's. Any other charge takes the change of the nearest one that was repeated. Counting from the valence-band top, the first cell alone gave (+2/+1) at 0.49 eV; (+1/0) at 0.69 eV; (0/−1) at 1.09 eV; (−1/−3) at 1.35 eV; (−3/−4) at 1.69 eV. A still larger cell might move (−1/−3) by up to as much again, either way.", "The level (−1/−3) takes more than one electron at once (negative U), and there the charge −2 lies 0.13 eV higher.", "At a charge of +2, it has 5 S at 2.10 to 2.43 Å, where Sb had 5 S at 2.47 to 2.84 Å, and lies 0.7 Å off the site. At a charge of +1, with one unpaired electron and 77% of the atoms' spin on one V, it has 5 S at 2.12 to 2.46 Å, where Sb had 5 S at 2.47 to 2.84 Å, and lies 0.7 Å off the site. At a charge of 0, with two unpaired electrons and 86% of the atoms' spin on one V, it has 5 S at 2.34 to 2.46 Å, where Sb had 5 S at 2.47 to 2.84 Å, and lies 0.4 Å off the site. At a charge of −1, with three unpaired electrons and 91% of the atoms' spin on one V, it has 5 S at 2.43 to 2.55 Å, where Sb had 5 S at 2.47 to 2.84 Å. At a charge of −3, with three unpaired electrons and 90% of the atoms' spin on one V, it has 6 S at 2.47 to 2.58 Å, where Sb had 5 S at 2.47 to 2.84 Å, and lies 0.3 Å off the site, and one S atom has moved 1.2 Å towards the defect's site.", "At a charge of +1 the defect can capture an electron from the conduction-band bottom, which frees 1.07 eV. The atoms then move, by 5.7 amu^½ Å in mass-weighted distance, and give 0.54 eV to phonons, so the emission peaks at 0.54 eV. Of that relaxation, 0.13 eV is the correction for the cell's size, mostly for the ions' polarisation beyond it. The motion and its forces are only those within the cell. By the forces that set off that motion, the phonons' mean energy is 30 meV, and so the Huang–Rhys factor is 18. That makes the band 0.30 eV wide at half its height in the cold, and 0.41 eV at 300 K. The two states' parabolas cross 0.13 eV up, which is the classical barrier to capture without light. Any error in HSE06's gap passes into these energies. Stiff modes rule the phonons' mean energy, so the Huang–Rhys factor is a lower bound. This isn't the light of a transition within V's own d or f shells, which wasn't calculated. In our tests of an earlier version of this method in GaN, emission peaks were 0.15 to 0.9 eV too low, or 4 to 26% of its gap.", "At a charge of −4 at least one starting structure didn't settle, or moved atoms too far out for this cell, and is left out. Where V has a partly filled d or f shell, its levels are less sure, since r²SCAN misplaces such a shell. That near the conduction-band bottom, and at so high a charge, (−3/−4) may not lie in the gap at all, given the error of the correction for the cell's size. The search stops at a charge of −4, though the defect may have room for more electrons. So a level may be missing, and the formation energy too high where the Fermi level is high.", "With the Fermi level less than 0.14 eV above the valence-band top, or less than 0.13 eV below the conduction-band bottom, its energy is below zero, so it would form until it had pushed the Fermi level back.", "The level (−3/−4) lies inside r²SCAN's own conduction band, and would leave the gap if it moved with that edge to HSE06's. Its structure at a charge of −4 isn't described here, and may differ by bonds that are broken or made.", "The chemical potentials rest on energies at 0 K in r²SCAN+rVV10, by our DFT code, of the elements, the host and any competing phases, each relaxed within its symmetry and searched for lower magnetic states in small cells. Those phases were picked from lists of known and predicted crystals by earlier calculations and learned potentials' estimates, so one may have been missed. Unmeasured cells that seem to be only the host with a little of the guest weren't counted.", "The formation energy depends only on the difference between the two chemical potentials, and other pairs may give the same.", "The potentials depend on a compound of which our lists have no measured structure. If it isn't really so stable, the defect would usually cost less."], "on HSE06": ["Our DFT code then relaxed the perfect cell and seven of the defect's structures in HSE06, on the same lattice but without dispersion forces. The perfect cell's atoms moved by up to 0.03 Å, which gained 0.14 eV, and the defect's structures were given the same moves beforehand. The valence-band top and the gap of 1.84 eV are HSE06's by our DFT code for the crystal's own cell, whose atoms were relaxed likewise, but on a k-mesh and with its symmetry kept. That widened the gap by 0.01 eV.", "At each structure's end our DFT code searched for a lower electronic state, with the net spin free. The atoms were held in that search, so it can miss a state that is lower only once they have moved. For the states that count it found none more than 0.03 eV lower.", "With r²SCAN+rVV10, VASP also relaxed the states that are stable or nearly so in a larger supercell, of 120 atoms whose images lie 16.0 Å apart, and corrected them likewise. That changed their energies by −0.06 eV at +2, −0.07 eV at +1, −0.01 eV at 0, −0.01 eV at −1, +0.15 eV at −2, +0.34 eV at −3 and +0.43 eV at −4. In that cell they and the perfect crystal were last relaxed with four k-points in place of one, which by itself changed their energies by up to 0.02 eV. HSE06 wasn't run in that cell, and its energies at those charges are given the same changes. A still larger cell might move a level by up to as much again, either way. Any other charge takes the change of the nearest one that was repeated.", "As the Fermi level rises through the gap, the defect's charge goes from +2 to +1, then 0, then −1, then −3. (+2/+1) lies 0.02 eV above the valence-band top and 1.81 eV below the conduction-band bottom. (+1/0) lies 0.45 eV above the valence-band top and 1.39 eV below the conduction-band bottom. (0/−1) lies 0.93 eV above the valence-band top and 0.91 eV below the conduction-band bottom. (−1/−3) lies 1.59 eV above the valence-band top and 0.25 eV below the conduction-band bottom. It takes more than one electron at once (negative U), and there the charge −2 lies 0.15 eV higher.", "Counting from the valence-band top, the study from r²SCAN+rVV10's energies, in HSE06's gap of 1.83 eV on r²SCAN's structure, has (+2/+1) at 0.48 eV; (+1/0) at 0.75 eV; (0/−1) at 1.09 eV; (−1/−3) at 1.52 eV; (−3/−4) at 1.79 eV.", "At a charge of +2, it has 5 S at 2.05 to 2.41 Å, where Sb had 5 S at 2.43 to 2.83 Å, and lies 0.8 Å off the site. At a charge of +1, with one unpaired electron and 79% of the atoms' spin on one V, it has 5 S at 2.08 to 2.45 Å, where Sb had 5 S at 2.43 to 2.83 Å, and lies 0.7 Å off the site. At a charge of 0, with two unpaired electrons and 90% of the atoms' spin on one V, it has 5 S at 2.35 to 2.46 Å, where Sb had 5 S at 2.43 to 2.83 Å, and lies 0.3 Å off the site. At a charge of −1, with three unpaired electrons and 89% of the atoms' spin on one V, it has 5 S at 2.42 to 2.55 Å, where Sb had 5 S at 2.43 to 2.83 Å, and lies 0.3 Å off the site. At a charge of −3, with three unpaired electrons and 87% of the atoms' spin on one V, it has 6 S at 2.47 to 2.60 Å, where Sb had 5 S at 2.43 to 2.83 Å, and one S atom has moved 1.2 Å towards the defect's site.", "The defect's own relaxation in HSE06 gained 0.03 eV at +2, 0.02 eV at +1, 0.03 eV at 0, 0.03 eV at −1, 0.04 eV at −2, 0.06 eV at −3 and 0.08 eV at −4.", "At a charge of −1 the defect can capture a hole from the valence-band top, which frees 0.93 eV. The atoms then move, by 2.6 amu^½ Å in mass-weighted distance, and give 0.40 eV to phonons, so the emission peaks at 0.52 eV. Of that relaxation, 0.15 eV is the correction for the cell's size, mostly for the ions' polarisation beyond it. The motion and its forces are only those within the cell. By the forces that set off that motion, the phonons' mean energy is 31 meV, and so the Huang–Rhys factor is 13. That makes the band 0.26 eV wide at half its height in the cold, and 0.36 eV at 300 K. The two states' parabolas cross 0.17 eV up, which is the classical barrier to capture without light. Any error in HSE06's gap passes into these energies. Stiff modes rule the phonons' mean energy, so the Huang–Rhys factor is a lower bound. This isn't the light of a transition within V's own d or f shells, which wasn't calculated. This hybrid's light, as it's calculated here, wasn't checked against measurement.", "At a charge of −4 at least one starting structure didn't settle, or moved atoms too far out for this cell, and is left out. Where V has a partly filled d or f shell, its levels are less sure, since its starting structures and spins come from semilocal functionals, and a hybrid too can misplace such a shell. That near the valence-band top, and at so high a charge, (+2/+1) may not lie in the gap at all, given the error of the correction for the cell's size. That near the conduction-band bottom, and at so high a charge, (−1/−3) may not lie in the gap at all, given the error of the correction for the cell's size.", "The search was cut short on the side of more negative charges, so one that isn't counted may be stable near the conduction band."], "on DD-RSH-CAM": ["Our DFT code then relaxed the perfect cell and seven of the defect's structures in DD-RSH-CAM, on the same lattice but without dispersion forces. The perfect cell's atoms moved by up to 0.03 Å, which gained 0.10 eV, and the defect's structures were given the same moves beforehand. The valence-band top and the gap of 1.81 eV are DD-RSH-CAM's by our DFT code for the crystal's own cell, whose atoms were relaxed likewise, but on a k-mesh and with its symmetry kept. That widened the gap by 0.01 eV. DD-RSH-CAM's share of exact exchange falls from 100% at short range to 9% at long range, which is the inverse of the crystal's electronic permittivity, and is half way between at 0.4 Å.", "At each structure's end our DFT code searched for a lower electronic state, with the net spin free. The atoms were held in that search, so it can miss a state that is lower only once they have moved. At a charge of +2 it found a state 0.05 eV lower, with a net moment of 0.0 μB, which isn't counted, since a carrier is in a band or a wide orbital there, which gains too much by exchange with itself in so small a cell.", "With r²SCAN+rVV10, VASP also relaxed the states that are stable or nearly so in a larger supercell, of 120 atoms whose images lie 16.0 Å apart, and corrected them likewise. That changed their energies by −0.06 eV at +2, −0.07 eV at +1, −0.01 eV at 0, −0.01 eV at −1, +0.15 eV at −2, +0.34 eV at −3 and +0.43 eV at −4. In that cell they and the perfect crystal were last relaxed with four k-points in place of one, which by itself changed their energies by up to 0.02 eV. DD-RSH-CAM wasn't run in that cell, and its energies at those charges are given the same changes. A still larger cell might move a level by up to as much again, either way. Any other charge takes the change of the nearest one that was repeated.", "As the Fermi level rises through the gap, the defect's charge goes from 0 to −1, then −3. (0/−1) lies 0.73 eV above the valence-band top and 1.08 eV below the conduction-band bottom. (−1/−3) lies 1.59 eV above the valence-band top and 0.23 eV below the conduction-band bottom. It takes more than one electron at once (negative U), and there the charge −2 lies 0.17 eV higher. No positive state was found to be stable in the gap (though +1 misses by under 0.01 eV).", "Counting from the valence-band top, the study from r²SCAN+rVV10's energies, in HSE06's gap of 1.8 eV, has (+2/+1) at 0.48 eV; (+1/0) at 0.75 eV; (0/−1) at 1.09 eV; (−1/−3) at 1.52 eV; (−3/−4) at 1.79 eV. That puts (+2/+1) 1.35 eV, (+1/0) 1.07 eV, (0/−1) 0.74 eV, (−1/−3) 0.30 eV and (−3/−4) 0.04 eV below HSE06's conduction-band bottom.", "At a charge of 0, with two unpaired electrons and 94% of the atoms' spin on one V, it has 5 S at 2.34 to 2.49 Å, where Sb had 5 S at 2.44 to 2.83 Å, and lies 0.4 Å off the site. At a charge of −1, with three unpaired electrons and 92% of the atoms' spin on one V, it has 5 S at 2.46 to 2.58 Å, where Sb had 5 S at 2.44 to 2.83 Å. At a charge of −3, with three unpaired electrons and 90% of the atoms' spin on one V, it has 6 S at 2.50 to 2.62 Å, where Sb had 5 S at 2.44 to 2.83 Å, and one S atom has moved 1.2 Å towards the defect's site.", "The defect's own relaxation in DD-RSH-CAM gained 0.04 eV at +2, 0.02 eV at +1, 0.03 eV at 0, 0.05 eV at −1, 0.06 eV at −2, 0.06 eV at −3 and 0.06 eV at −4.", "At a charge of 0 the defect can capture an electron from the conduction-band bottom, which frees 1.08 eV. The atoms then move, by 2.9 amu^½ Å in mass-weighted distance, and give 0.44 eV to phonons, so the emission peaks at 0.64 eV. Of that relaxation, 0.15 eV is the correction for the cell's size, mostly for the ions' polarisation beyond it. The motion and its forces are only those within the cell. By the forces that set off that motion, the phonons' mean energy is 30 meV, and so the Huang–Rhys factor is 15. That makes the band 0.27 eV wide at half its height in the cold, and 0.38 eV at 300 K. The two states' parabolas cross 0.23 eV up, which is the classical barrier to capture without light. Any error in DD-RSH-CAM's gap passes into these energies. Stiff modes rule the phonons' mean energy, so the Huang–Rhys factor is a lower bound. This isn't the light of a transition within V's own d or f shells, which wasn't calculated. This hybrid's light, as it's calculated here, wasn't checked against measurement.", "At a charge of −4 at least one starting structure didn't settle, or moved atoms too far out for this cell, and is left out. Where V has a partly filled d or f shell, its levels are less sure, since its starting structures and spins come from semilocal functionals, and a hybrid too can misplace such a shell. That near the conduction-band bottom, and at so high a charge, (−1/−3) may not lie in the gap at all, given the error of the correction for the cell's size.", "The search was cut short on the side of more negative charges, so one that isn't counted may be stable near the conduction band."]}, "run_times": ["HSE06 single point, with a search for lower states, in our DFT code, 2 runs (60 atoms): 306 to 879 s each on 8 vCPUs (Intel Xeon).", "HSE06 relaxation, with a search for lower states, in our DFT code, 8 runs (60 atoms): 215 to 3,756 s each on 8 vCPUs (AMD EPYC, Intel Xeon).", "HSE06 band edges of the host in our DFT code, 2 runs (20 atoms): 41 to 46 s each on 16 vCPUs (AMD EPYC).", "HSE06 relaxation of the host's own cell in our DFT code (20 atoms): 162 s on 8 vCPUs (Intel Xeon).", "DD-RSH-CAM single point, with a search for lower states, in our DFT code, 2 runs (60 atoms): 331 to 515 s each on 8 vCPUs (AMD EPYC, Intel Xeon).", "DD-RSH-CAM relaxation, with a search for lower states, in our DFT code, 8 runs (60 atoms): 509 to 5,480 s each on 8 vCPUs (Intel Xeon).", "DD-RSH-CAM band edges of the host in our DFT code, 2 runs (20 atoms): 74 to 147 s each on 16 vCPUs (Intel Xeon).", "DD-RSH-CAM relaxation of the host's own cell in our DFT code (20 atoms): 129 s on 8 vCPUs (AMD EPYC).", "HSE06 single point of a reference in our DFT code, 2 runs (1 to 2 atoms): 14 to 64 s each on 8 vCPUs (AMD EPYC, Intel Xeon).", "r²SCAN+rVV10 single point, with a search for lower states, in our DFT code, 7 runs (60 atoms): 50 to 161 s each on 8 vCPUs (AMD EPYC, Intel Xeon).", "r²SCAN+rVV10 single point of a reference in our DFT code, 2 runs (1 to 2 atoms): 3 to 18 s each on 8 vCPUs (AMD EPYC, Intel Xeon).", "G₀W₀ of the host in our DFT code (20 atoms): 43 s on 16 vCPUs (AMD EPYC).", "G₀W₀ of a doped supercell in our DFT code (60 atoms): 69 s on 16 vCPUs (AMD EPYC)."]}